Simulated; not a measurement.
{"formula": "AgTaS2", "space_group": "P6_3/mmc", "property": "band gap", "method": {"name": "HSE06, without phonons or spin–orbit coupling, but for the values that name the coupling", "program": "dft", "known_error": "In our tests HSE06 closed several narrow gaps, of up to 0.3 eV, and an optical one of 0.75 eV. A zero can also be false where the real crystal has a lower symmetry."}, "notes": ["The calculation keeps the crystal's symmetry, so it could miss a gap that needs orbitals or charges to order, or atoms to pair.", "The remaining notes are on the crystal's structure and ground state.", "r²SCAN puts Cu's and Ag's filled d levels too high, so such a compound's gap is typically 0.6 to 1.1 eV too narrow, and can close."], "values": {"band_gap_eV": 0.0, "band_gap_with_spin_orbit_eV": 0.0}, "structure": {"cell": {"a": 3.325, "c": 15.797}, "sites": [["Ag", "2a", 0, 0, 0], ["Ta", "2c", "1/3", "2/3", 0.25], ["S", "4e", 0, 0, 0.152]], "relaxed_in": "r²SCAN", "starting_structure": "a calculated one, made by putting other elements into a structure from the Materials Project or the Crystallography Open Database and relaxing it with the learned potential PET-OMat"}, "ground_state": {"method": "r²SCAN", "program": "dft", "energy_above_hull_meV_per_atom": 18, "band_gap_eV": 0.0, "band_gap_with_spin_orbit_eV": 0.0, "magnetic_order": "none"}, "notes_on_the_results": {"notes": ["The valence and conduction bands overlap, by at least 0.12 eV.", "When HSE06 is made self-consistent with spin–orbit coupling, any gap is still under 0.05 eV."]}, "run_times": {"this_property": ["HSE06 single point with band energies (8 atoms, 128 k-points, bands at 3 k-points): 19 s on 16 vCPUs (AMD EPYC).", "HSE06 single point (8 atoms, 128 k-points): 14 s on 16 vCPUs (AMD EPYC).", "HSE06+SOC single point with band energies (8 atoms, 128 k-points, bands at 2 k-points): 2.0 min on 16 vCPUs (AMD EPYC).", "Together these used 42 vCPU-minutes."]}}